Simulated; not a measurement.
{"formula": "YNi2Si", "space_group": "Pnma", "property": "vacancy", "of": {"defect": "Ni vacancy", "charge": 0}, "method": {"name": "r²SCAN supercell, relaxed in a fixed cell", "program": "dft", "known_error": "In 25 pure metals the vacancy's energy was 0.3 eV from the measured one on average and up to 1.1 eV off; no alloy or metallic compound was checked, and of magnetic compounds only two oxides, whose O vacancies were 0.3 and 0.9 eV too high."}, "notes": ["It is in a supercell of 64 atoms that repeats every 10.8 Å.", "In the compound the chemical potential of Ni is at most its element's, and wherever it is lower, the vacancy costs less by as much."], "caution": "The crystal's structure or ground state is in some doubt; see the notes after the results.", "values": {"formation_energy_with_its_atom_put_in_its_element_eV": 1.29, "the_same_with_no_atom_moved_eV": 1.46, "element_as": "ferromagnetic fcc Ni (space group Fm-3m)", "change_of_net_moment_muB": 0.0}, "structure": {"cell": {"a": 7.042, "b": 6.312, "c": 5.413}, "sites": [["Y", "4c", 0.0319, 0.25, 0.1514], ["Ni", "8d", 0.1687, 0.058, 0.5894], ["Si", "4c", 0.3747, 0.25, 0.8484]], "relaxed_in": "r²SCAN", "starting_structure": "a calculated one from the Materials Cloud three-dimensional crystals database, as copied in the data set Massive Atomic Diversity"}, "ground_state": {"method": "r²SCAN", "program": "dft", "energy_above_hull_meV_per_atom": 1, "magnetic_order": "none"}, "notes_on_the_results": {"notes": ["Relaxing moves the nearest atoms: 3 Si by between 0.02 Å inwards and 0.15 Å outwards; 2 Ni by between 0.13 Å inwards and 0.11 Å outwards; 1 Y by 0.22 Å inwards.", "The vacancy is set against the supercell relaxed without it, which lies 0.07 eV under the undistorted crystal. A learned potential (PET-OMat) gave DFT its first guess, and found no other low minimum by pushing the atoms around this vacancy.", "The remaining notes are on the crystal's structure and ground state.", "Learned potentials relaxed some other structures of this formula and put them higher, and DFT didn't calculate them, so one may still be lower."]}, "run_times": {"this_property": ["The learned potential PET-OMat, relaxations of a supercell with a vacancy (63 atoms, 1 defect position): 34 s on 16 vCPUs (AMD EPYC).", "r²SCAN relaxation in a fixed cell, 2 runs (3×3×3 k-mesh): 1.9 min (64 atoms, 6 steps) and 2.6 min (63 atoms, 7 steps) on 16 vCPUs (AMD EPYC).", "r²SCAN single point, 6 runs: from 17 s (16 atoms, 576 k-points) to 6.4 min (63 atoms, 144 k-points) on 16 vCPUs (AMD EPYC), summing to 17 min.", "r²SCAN single point (16 atoms, 108 k-points): 14 s on 4 vCPUs (AMD EPYC).", "Together these used 6.0 vCPU-hours.", "Its runs, timed or not, include those on the perfect crystal, but not any shared ones behind its element's energy."]}}